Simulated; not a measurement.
{"formula": "NH4BeF3", "space_group": "P2_1/c", "property": "Seebeck coefficient against doping and temperature", "of": {"carriers": "holes"}, "method": {"name": "Boltzmann equation at a constant relaxation time, on HSE06's bands with spin–orbit coupling, as our own script fitted them to its levels and r²SCAN's", "program": "The DFT code and BoltzTraP2 26.3.1", "known_error": "In our only tests with gaps over 1 eV in r²SCAN, on three oxides and TiCoSb, whose gaps reach 2.2 eV, it fell short of all 14 measured coefficients, typically by a third. Our checks add no k-points between the lines that a note describes, so a value can occasionally be off by several times what they show, above all where many bands cross near an edge, as in a supercell."}, "notes": ["Each mass is that of one parabolic band with as many holes and the same conductivity or Seebeck coefficient.", "The values without an axis are for grains of all orientations side by side. In so low a symmetry the axes are the conductivity's principal ones, which are found anew at each doping and temperature.", "While one sign of carrier conducts, the coefficient depends on how the relaxation time changes with energy, and not on its length. The second set of values has scattering in proportion to the density of states, which in doped crystals missed measurements by more, nearly always falling short, and sometimes had the wrong sign.", "Doping only moves the Fermi level in the static crystal's bands, which is crude at 10²¹ per cm³. Phonon drag and polarons are left out, and whether the crystal can be so doped or so heated isn't calculated.", "The remaining notes are on the crystal's structure and ground state.", "The gap in r²SCAN+rVV10 is typically 20 to 30% too narrow, by our tests."], "caution": "Some of these results are doubtful; see the notes after them.", "structure": {"cell": {"a": 5.699, "b": 4.561, "c": 13.392, "beta": 114.58}, "sites": [["N", "4e", 0.1692, 0.2243, 0.3993], ["H", "4e", 0.0571, 0.0397, 0.3885], ["H", "4e", 0.0606, 0.0874, 0.8867], ["H", "4e", 0.2574, 0.2183, 0.347], ["H", "4e", 0.3141, 0.2279, 0.4782], ["Be", "4e", 0.4162, 0.1569, 0.1787], ["F", "4e", 0.1277, 0.2213, 0.1298], ["F", "4e", 0.4507, 0.738, 0.3934], ["F", "4e", 0.4539, 0.6848, 0.7056]], "relaxed_in": "r²SCAN+rVV10", "starting_structure": "a measured one from the Crystallography Open Database"}, "values": {"net_doping_per_cm3": [1e+18, 1e+19, 1e+20, 1e+21], "seebeck_coefficient_microvolt_per_K": {"300 K": [806, 607, 409, 210], "600 K": [862, 663, 465, 266], "900 K": [896, 698, 499, 301]}, "seebeck_coefficient_with_scattering_by_density_of_states_microvolt_per_K": {"300 K": [785, 586, 388, 190], "600 K": [845, 646, 448, 250], "900 K": [886, 688, 490, 292]}, "seebeck_coefficient_by_axis_microvolt_per_K": {"best conducting": {"300 K": [803, 605, 406, 205], "600 K": [847, 649, 450, 251], "900 K": [879, 680, 482, 283]}, "second": {"300 K": [789, 590, 392, 199], "600 K": [null, null, null, null], "900 K": [null, null, null, null]}, "third": {"300 K": [null, null, null, null], "600 K": [884, 686, 488, 292], "900 K": [933, 735, 537, 340]}}, "conductivity_over_relaxation_time_1e18_per_ohm_m_s": {"300 K": [0.002, 0.02, 0.2, 1.9], "600 K": [0.0012, 0.012, 0.12, 1.1], "900 K": [0.00085, 0.0085, 0.085, 0.82]}, "conductivity_over_relaxation_time_by_axis_1e18_per_ohm_m_s": {"best conducting": {"300 K": [0.0047, 0.047, 0.47, 4.4], "600 K": [0.0026, 0.026, 0.26, 2.5], "900 K": [0.0017, 0.017, 0.17, 1.6]}, "second": {"300 K": [0.00076, 0.0076, 0.075, 0.66], "600 K": [null, null, null, null], "900 K": [null, null, null, null]}, "third": {"300 K": [null, null, null, null], "600 K": [0.00047, 0.0047, 0.047, 0.45], "900 K": [0.00039, 0.0039, 0.038, 0.38]}}, "fermi_level_below_the_valence_band_top_eV": {"300 K": [-0.19, -0.14, -0.08, -0.01], "600 K": [-0.44, -0.32, -0.2, -0.08], "900 K": [-0.7, -0.52, -0.34, -0.16]}, "conductivity_mass_in_electron_masses": {"300 K": [14, 14, 14, 15], "600 K": [24, 24, 24, 25], "900 K": [33, 33, 33, 34]}, "seebeck_mass_in_electron_masses": {"300 K": [11, 11, 11, 10], "600 K": [8.7, 8.7, 8.6, 8.4], "900 K": [7.5, 7.5, 7.5, 7.4]}, "highest_power_factor_over_relaxation_time_1e10_W_per_m_K2_s": {"300 K": 8.2, "600 K": 8.0, "900 K": 7.4}, "doping_at_that_power_factor_per_cm3": {"300 K": 1e+21, "600 K": 1e+21, "900 K": 1e+21}, "seebeck_coefficient_at_that_power_factor_microvolt_per_K": {"300 K": 210, "600 K": 266, "900 K": 301}, "gap_of_these_bands_eV": 9.19}, "ground_state": {"method": "r²SCAN+rVV10", "program": "dft", "energy_above_hull_meV_per_atom": 0, "magnetic_order": "none"}, "notes_on_the_results": {"notes": ["The holes are so heavy that they may hop rather than move in bands, which the calculation assumes.", "The bands are r²SCAN's, corrected by a fit to HSE06's own levels at 36 k-points. Near the edges the fit misses a point that is left out of it by about 2 meV, on average.", "The bands have a gap of 9.19 eV, against a gap of 7.73 eV in r²SCAN with spin–orbit coupling.", "The sums count the calculated bands' states within 1.2 eV of the band edges, with BoltzTraP2's limit on the Fermi function's argument (fd._FD_XMAX) set to 60. For the second set, our script finds the mean squared velocity at each energy in bins of 0.005 meV, on up to eight randomly shifted k-meshes.", "BoltzTraP2 interpolated the bands from 643 k-points that symmetry leaves distinct, and misses further points near the edges by about 1 meV. The crystal's lattice planes lie up to 12.2 Å apart, so each k-point near a band edge was put on a line of 16 across the zone, at right angles to those planes. As a check, the sums were repeated with lines of half as many, and with a Fourier series that is smoother from one line to the next, each time with other random shifts. That changes the given tables of Seebeck coefficients and conductivities by 3% or less, with a coefficient's size taken as at least 86 μV/K and at most 500. Any that it changes by over 5%, or doesn't give, is null, as is an axis's coefficient wherever its conductivity is. So is any mass or power factor that rests on one, or itself changes by over 10%, or whose best doping isn't settled.", "The highest power factor is sought among the dopings of 10¹⁷ to 10²¹ per cm³ that give the coefficient the carriers' own sign, and leave the Fermi level within 0.5 eV of the gap. At 300, 600 and 900 K it is still rising at one of those limits.", "The remaining notes are on the crystal's structure and ground state.", "Its volume ends 7% smaller than in the measured structure from which it began. The calculation leaves out thermal and zero-point expansion.", "The crystal's relaxation began in space group Pc with 36 atoms in the primitive cell, and ended within 0.03 Å of the higher symmetry of space group P2_1/c."]}, "run_times": {"this_property": ["r²SCAN single point (36 atoms, 32 k-points): 15 s on 4 vCPUs (AMD EPYC).", "r²SCAN single point (36 atoms, 120 k-points): 12 s on 16 vCPUs (AMD EPYC).", "r²SCAN single point with band energies, 2 runs (36 atoms, 32 k-points): 9 s (bands at 19 k-points) and 15 s (bands at 88 k-points) on 16 vCPUs (AMD EPYC).", "r²SCAN+SOC single point with band energies, 4 runs (36 atoms, 32 k-points): from 21 s (bands at 6 k-points) to 76 s (bands at 89 k-points) on 16 vCPUs (AMD EPYC), summing to 3.0 min.", "Gaussian-process model of a hybrid's correction to the bands, 3 runs: 1 to 2 s each on 4 vCPUs (AMD EPYC), summing to 5 s.", "HSE06+SOC single point with band energies, 2 runs (36 atoms, 12 k-points, light settings): 2.6 min (bands at 12 k-points) and 3.7 min (bands at 18 k-points) on 16 vCPUs (AMD EPYC).", "r²SCAN+SOC single point with band energies, 5 runs (36 atoms, 32 k-points): from 2.4 min (bands at 103 k-points) to 7.5 min (bands at 104 k-points) on 16 vCPUs (Intel Xeon), summing to 18 min.", "BoltzTraP2, band interpolation and Boltzmann transport, 3 runs (36 atoms, 22 bands): from 43 s (327 irreducible k-points) to 64 s (643 irreducible k-points) on 4 vCPUs (Intel Xeon), summing to 2.8 min.", "Together these used 7.7 vCPU-hours."]}}